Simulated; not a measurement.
{"formula": "Mo15S19", "space_group": "P6_3/m", "property": "dilute substitutional solute", "of": {"solute": "Al"}, "method": {"name": "r²SCAN supercell, relaxed in a fixed cell and corrected for its strain", "program": "dft", "known_error": "In pure non-magnetic metals, plain r²SCAN missed 22 measured heats of solution by 0.13 eV on average and up to 0.5, 32 changes of volume by 0.6 Å³ and up to 3.8, with transition metals' the worst, and 18 bindings with a vacancy by 0.07 eV and up to 0.2, and all three heats at saturation were 0.3 to 0.7 eV too high; no compound was checked; no magnet was checked in this functional."}, "notes": ["An element's sites are numbered in the order in which the structure lists them."], "caution": "The crystal's structure or ground state is in some doubt; see the notes after the results.", "values": {"replaces": "S", "site": ["S", "4e", 0, 0, 0.1598], "heat_of_solution_from_its_element_eV": -0.02, "chemical_potential_of_the_replaced_atom_for_that_heat_from_its_element_eV": -1.47, "heat_of_solution_at_saturation_eV": 1.25, "change_of_volume_Å3_per_solute_atom": -7.2}, "structure": {"cell": {"a": 9.248, "c": 19.111}, "sites": [["Mo", "6h", 0.161, 0.5053, 0.25], ["Mo", "12i", 0.0157, 0.1738, 0.0632], ["Mo", "12i", 0.1733, 0.6814, 0.1302], ["S", "4e", 0, 0, 0.1598], ["S", "4f", "1/3", "2/3", 0.0337], ["S", "6h", 0.0392, 0.6896, 0.25], ["S", "12i", 0.0158, 0.3793, 0.1434], ["S", "12i", 0.0264, 0.3147, 0.5468]], "relaxed_in": "r²SCAN", "starting_structure": "a measured one from the Crystallography Open Database"}, "ground_state": {"method": "r²SCAN", "program": "dft", "energy_above_hull_meV_per_atom": 73, "magnetic_order": "ferromagnetic", "kind_of_order_is_decided_in_this_method": false}, "notes_on_the_results": {"notes": ["One atom of Al took the place of one of S or Mo in a ferromagnetic supercell of 68 atoms that repeats every 9.2 Å, and the atoms were relaxed in the fixed cell. Each of eight unlike sites was calculated.", "Its heat of solution on S1 is −0.02 eV, counted from fcc Al (space group Fm-3m). By these energies the host lies above a mixture of other phases, and so can't grow in equilibrium. The conditions that those would set stand in for its growth, with a chemical potential, counted from the element at 0 K, of −1.47 eV for S. The heat would be 0.01 eV on S4, 0.11 eV on S3, 0.28 eV on Mo3, 0.35 eV on Mo2, 0.44 eV on S5, 0.67 eV on Mo1 and 0.83 eV on S2. At saturation the heat on S1 is 1.25 eV, with chemical potentials, counted from the elements at 0 K, of −1.28 eV for Al and −1.47 eV for S, in equilibrium with elemental Mo, solid MoS₂ from the Materials Project and solid AlMo₄S₈ from the Materials Project. The higher the heat at saturation, the less dissolves. The host lies 73 meV per atom above its competing phases of other formulas, and is taken as level with them for the chemical potentials, which is a convention: setting them by the host and some of those phases could move a heat by many times that much.", "With the Al on S1, relaxing moves the nearest atoms: 3 Mo by between 0.06 Å inwards and 0.05 Å outwards. The Al ends 1.39 Å off the site, and as nearest neighbours has 4 S at 2.47 to 2.85 Å and 1 Mo at 2.94 Å. By the cell's stress and the host's bulk modulus, each atom of Al would shrink the crystal by 7.2 Å³, or 34% of a mean atom's volume. For the fixed cell's strain, 0.01 eV has been taken off its energy there. This state has no moments, and no run started with one on the solute.", "On S4 the Al would change the volume by −2.2 Å³, ends 2.87 Å off the site, and has 5 S at 2.31 to 2.73 Å. On S3 it would change the volume by +1.4 Å³, ends 1.81 Å off the site, and has 2 S at 2.28 Å and 1 Mo at 2.60 Å. On Mo3 it would change the volume by +2.6 Å³, and has 5 S at 2.27 to 2.56 Å and 4 Mo at 2.86 to 3.04 Å. On Mo2 it would change the volume by +2.1 Å³, and has 5 S at 2.26 to 2.44 Å and 5 Mo at 2.91 to 3.12 Å.", "No site between the atoms was calculated. Each cell was relaxed again after the Al had been pushed 0.3 Å off its place, so that no symmetry could hold it. That lowered the cell's energy by 0.16 eV for the lone Al on S1 and 0.61 eV for the lone Al on S2, and the results above are for those forms. A lower form may still have been missed. Zero-point motion and the entropy of vibrations are left out.", "The remaining notes are on the crystal's structure and ground state.", "The magnetic order is undecided, since the lowest states are too close to rank with confidence. DFT often gives a metal weak moments that the real one lacks, so this one's may not be real."]}, "run_times": {"this_property": ["Choice of a supercell: 1 s on 16 vCPUs (AMD EPYC).", "r²SCAN single point, 24 runs (68 atoms, 147 k-points): from 1.7 min to 32 min (both of those: spin-polarised) on 16 vCPUs, summing to 3.4 h.", "r²SCAN single point (68 atoms, 147 k-points, spin-polarised): 18 min on 32 vCPUs (AMD EPYC).", "r²SCAN relaxation in a fixed cell, 40 runs (68 atoms, 18 k-points): from 76 s (9 steps) to 23 min (spin-polarised, 12 steps) on 16 vCPUs, summing to 4.0 h.", "Together these used 129 vCPU-hours.", "Its runs, timed or not, include those on the perfect crystal, but not any shared ones behind its elements' energies and its competing phases."]}}